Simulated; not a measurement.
{"formula": "CsAlH4", "space_group": "Pnma", "property": "Seebeck coefficient against doping and temperature", "of": {"carriers": "electrons"}, "method": {"name": "Boltzmann equation at a constant relaxation time, on HSE06's bands with spin–orbit coupling, as our own script fitted them to its levels and r²SCAN's", "program": "The DFT code and BoltzTraP2 26.3.1", "known_error": "In our only tests with gaps over 1 eV in r²SCAN, on three oxides and TiCoSb, whose gaps reach 2.2 eV, it fell short of all 14 measured coefficients, typically by a third. Our checks add no k-points between the lines that a note describes, so a value can occasionally be off by several times what they show, above all where many bands cross near an edge, as in a supercell."}, "notes": ["Each mass is that of one parabolic band with as many electrons and the same conductivity or Seebeck coefficient.", "The values without an axis are for grains of all orientations side by side.", "While one sign of carrier conducts, the coefficient depends on how the relaxation time changes with energy, and not on its length. The second set of values has scattering in proportion to the density of states, which in doped crystals missed measurements by more, nearly always falling short, and sometimes had the wrong sign.", "The highest power factor is sought among the dopings of 10¹⁷ to 10²¹ per cm³ that give the coefficient the carriers' own sign, and leave the Fermi level within 0.5 eV of the gap.", "Doping only moves the Fermi level in the static crystal's bands, which is crude at 10²¹ per cm³. Phonon drag and polarons are left out, and whether the crystal can be so doped or so heated isn't calculated.", "The remaining notes are on the crystal's structure and ground state.", "The gap in r²SCAN is typically 20 to 30% too narrow, by our tests."], "structure": {"cell": {"a": 9.949, "b": 6.029, "c": 7.882}, "sites": [["Cs", "4c", 0.1809, 0.25, 0.1621], ["Al", "4c", 0.065, 0.25, 0.6847], ["H", "4c", 0.1902, 0.25, 0.5521], ["H", "4c", 0.4194, 0.25, 0.9088], ["H", "8d", 0.0785, 0.0324, 0.8064]], "relaxed_in": "r²SCAN", "starting_structure": "a calculated one from the Materials Cloud three-dimensional crystals database, as copied in the data set Massive Atomic Diversity"}, "values": {"net_doping_per_cm3": [1e+18, 1e+19, 1e+20, 1e+21], "seebeck_coefficient_microvolt_per_K": {"300 K": [-648, -450, -261, -93], "600 K": [-729, -530, -333, -141], "900 K": [-763, -565, -366, -169]}, "seebeck_coefficient_with_scattering_by_density_of_states_microvolt_per_K": {"300 K": [-542, -346, -168, -77], "600 K": [-676, -478, -286, -124], "900 K": [-735, -537, -340, -158]}, "seebeck_coefficient_by_axis_microvolt_per_K": {"a": {"300 K": [-651, -453, -262, -84], "600 K": [-718, -520, -322, -125], "900 K": [-749, -551, -353, -154]}, "b": {"300 K": [-641, -444, -258, -101], "600 K": [-739, -540, -344, -156], "900 K": [-777, -579, -381, -185]}, "c": {"300 K": [-651, -454, -264, -94], "600 K": [-728, -530, -332, -138], "900 K": [-760, -561, -363, -164]}}, "conductivity_over_relaxation_time_1e18_per_ohm_m_s": {"300 K": [0.025, 0.25, 2.4, 20], "600 K": [0.02, 0.2, 2.0, 18], "900 K": [0.018, 0.18, 1.8, 16]}, "conductivity_over_relaxation_time_by_axis_1e18_per_ohm_m_s": {"a": {"300 K": [0.024, 0.24, 2.4, 20], "600 K": [0.019, 0.19, 1.9, 16], "900 K": [0.015, 0.15, 1.5, 13]}, "b": {"300 K": [0.026, 0.26, 2.5, 21], "600 K": [0.022, 0.22, 2.1, 20], "900 K": [0.02, 0.2, 2.0, 19]}, "c": {"300 K": [0.025, 0.25, 2.4, 21], "600 K": [0.021, 0.2, 2.0, 18], "900 K": [0.018, 0.18, 1.7, 16]}}, "fermi_level_above_the_conduction_band_bottom_eV": {"300 K": [-0.12, -0.06, 0.0, 0.1], "600 K": [-0.31, -0.19, -0.07, 0.08], "900 K": [-0.52, -0.34, -0.16, 0.05]}, "conductivity_mass_in_electron_masses": {"300 K": [1.1, 1.1, 1.2, 1.4], "600 K": [1.4, 1.4, 1.4, 1.6], "900 K": [1.6, 1.6, 1.6, 1.8]}, "seebeck_mass_in_electron_masses": {"300 K": [3.3, 3.3, 3.5, 3.3], "600 K": [3.1, 3.1, 3.1, 2.8], "900 K": [2.7, 2.7, 2.7, 2.4]}, "highest_power_factor_over_relaxation_time_1e10_W_per_m_K2_s": {"300 K": 23, "600 K": 38, "900 K": 47}, "doping_at_that_power_factor_per_cm3": {"300 K": 4e+20, "600 K": 6e+20, "900 K": 8e+20}, "seebeck_coefficient_at_that_power_factor_microvolt_per_K": {"300 K": -156, "600 K": -178, "900 K": -186}, "gap_of_these_bands_eV": 6.2}, "ground_state": {"method": "r²SCAN", "program": "dft", "energy_above_hull_meV_per_atom": 0, "magnetic_order": "none"}, "notes_on_the_results": {"notes": ["The bands are r²SCAN's, corrected by a fit to HSE06's own levels at 53 k-points. Near the edges the fit misses a point that is left out of it by about 2 meV, on average.", "The bands have a gap of 6.20 eV, against a gap of 5.52 eV in r²SCAN with spin–orbit coupling.", "Within 0.3 eV of their bottom, the conduction bands have minima at the zone-boundary point k = (0, 0, 0.5) (one valley, shared by 2 bands), at Γ (one valley, 0.01 eV higher), at a point near k = (0.33, 0.2, 0) (2 valleys, 0.04 eV higher) and at a point near k = (0.36, 0, 0) (2 valleys, 0.23 eV higher). Here k is in the reciprocal axes of the conventional cell. Valleys with a barrier of under 15 meV between them count as one. Where two bands cross, the interpolation can make the crossing look like a valley.", "The sums count the calculated bands' states within 1.2 eV of the band edges, with BoltzTraP2's limit on the Fermi function's argument (fd._FD_XMAX) set to 60. For the second set, our script finds the mean squared velocity at each energy in bins of 0.005 meV, on up to eight randomly shifted k-meshes.", "BoltzTraP2 interpolated the bands from 927 k-points that symmetry leaves distinct, and misses further points near the edges by about 1 meV. The crystal's lattice planes lie up to 9.9 Å apart, so each k-point near a band edge was put on a line of 16 across the zone, at right angles to those planes. As a check, the sums were repeated with lines of half as many, and with a Fourier series that is smoother from one line to the next, each time with other random shifts. That changes the given tables of Seebeck coefficients and conductivities by 2% or less, with a coefficient's size taken as at least 86 μV/K and at most 500."]}, "run_times": {"this_property": ["r²SCAN+SOC single point with band energies, 5 runs (24 atoms, 24 k-points): from 9 s (bands at 6 k-points) to 72 s (bands at 124 k-points) on 16 vCPUs, summing to 2.6 min.", "Gaussian-process model of a hybrid's correction to the bands, 3 runs: 2 to 3 s each on 4 vCPUs, summing to 7 s.", "HSE06+SOC single point with band energies, 2 runs (24 atoms, 12 k-points, light settings): 1.9 min (bands at 20 k-points) and 4.4 min (bands at 27 k-points) on 16 vCPUs (Intel Xeon).", "r²SCAN+SOC single point with band energies, 5 runs (24 atoms, 24 k-points): from 69 s to 3.5 min (both of those: bands at 146 k-points) on 16 vCPUs (Intel Xeon), summing to 11 min.", "BoltzTraP2, band interpolation and Boltzmann transport, 3 runs (24 atoms, 20 bands): from 17 s to 27 s (both of those: 927 irreducible k-points) on 4 vCPUs (AMD EPYC), summing to 62 s.", "BoltzTraP2, band interpolation and search for valleys (24 atoms, 20 bands, 204 irreducible k-points): 2 s on 4 vCPUs (AMD EPYC).", "Together these used 5.3 vCPU-hours."]}}